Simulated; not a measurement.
{"formula": "CsNa3P4O12·4H2O", "space_group": "Imm2", "property": "Seebeck coefficient against doping and temperature", "of": {"carriers": "electrons"}, "method": {"name": "Boltzmann equation at a constant relaxation time, on HSE06's bands with spin–orbit coupling, as our own script fitted them to its levels and r²SCAN's", "program": "The DFT code and BoltzTraP2 26.3.1", "known_error": "In our only tests with gaps over 1 eV in r²SCAN, on three oxides and TiCoSb, whose gaps reach 2.2 eV, it fell short of all 14 measured coefficients, typically by a third."}, "notes": ["BoltzTraP2 interpolated the bands from 60 k-points that symmetry leaves distinct, and misses further points near the edges by about 2 meV.", "Each mass is that of one parabolic band with as many electrons and the same conductivity or Seebeck coefficient.", "The values without an axis are for grains of all orientations side by side.", "While one sign of carrier conducts, the coefficient depends on how the relaxation time changes with energy, and not on its length. The second set of values has scattering in proportion to the density of states, which in doped crystals missed measurements by more, nearly always falling short, and sometimes had the wrong sign.", "The highest power factor is sought among the dopings of 10¹⁷ to 10²¹ per cm³ that give the coefficient the carriers' own sign, and leave the Fermi level within 0.5 eV of the gap.", "Doping only moves the Fermi level in the static crystal's bands, which is crude at 10²¹ per cm³. Phonon drag and polarons are left out, and whether the crystal can be so doped or so heated isn't calculated.", "The remaining notes are on the crystal's structure and ground state.", "The gap in r²SCAN is typically 20 to 30% too narrow, by our tests."], "caution": "Some of these results are doubtful; see the notes after them.", "structure": {"cell": {"a": 7.765, "b": 14.376, "c": 6.949}, "sites": [["Cs", "2a", 0, 0, -0.0099], ["Na", "2b", 0, 0.5, 0.3217], ["Na", "4d", 0, 0.2795, 0.2729], ["H", "8e", 0.0993, 0.2444, 0.9038], ["H", "8e", 0.0989, 0.3598, 0.6557], ["P", "8e", 0.1952, 0.1018, 0.5039], ["O", "4c", 0.2016, 0, 0.4043], ["O", "4d", 0, 0.1066, 0.5802], ["O", "4d", 0, 0.2147, 0.9626], ["O", "4d", 0, 0.3696, 0.5718], ["O", "8e", 0.1962, 0.3953, 0.1789], ["O", "8e", 0.2215, 0.169, 0.3429]], "relaxed_in": "r²SCAN", "starting_structure": "a measured one from the Crystallography Open Database"}, "values": {"net_doping_per_cm3": [1e+18, 1e+19, 1e+20, 1e+21], "seebeck_coefficient_microvolt_per_K": {"300 K": [-412, -221, -72, null], "600 K": [-502, -306, -130, null], "900 K": [-556, -358, -173, null]}, "seebeck_coefficient_with_scattering_by_density_of_states_microvolt_per_K": {"300 K": [-364, -178, -48, null], "600 K": [-454, -260, -93, null], "900 K": [-506, -310, -130, null]}, "seebeck_coefficient_by_axis_microvolt_per_K": {"a": {"300 K": [-413, -221, -73, null], "600 K": [-503, -307, -130, null], "900 K": [-557, -360, -175, null]}, "b": {"300 K": [-413, -221, -72, null], "600 K": [-502, -306, -130, null], "900 K": [-555, -358, -172, null]}, "c": {"300 K": [-412, -220, -72, null], "600 K": [-502, -306, -130, null], "900 K": [-555, -358, -172, null]}}, "conductivity_over_relaxation_time_1e18_per_ohm_m_s": {"300 K": [0.052, 0.52, 5.1, null], "600 K": [0.051, 0.51, 5.0, null], "900 K": [0.05, 0.5, 4.9, null]}, "conductivity_over_relaxation_time_by_axis_1e18_per_ohm_m_s": {"a": {"300 K": [0.055, 0.55, 5.4, null], "600 K": [0.054, 0.54, 5.3, null], "900 K": [0.053, 0.53, 5.2, null]}, "b": {"300 K": [0.051, 0.51, 5.0, null], "600 K": [0.05, 0.5, 4.9, null], "900 K": [0.049, 0.49, 4.8, null]}, "c": {"300 K": [0.051, 0.5, 4.9, null], "600 K": [0.049, 0.49, 4.8, null], "900 K": [0.048, 0.48, 4.7, null]}}, "fermi_level_above_the_conduction_band_bottom_eV": {"300 K": [-0.06, 0.01, 0.14, null], "600 K": [-0.17, -0.05, 0.13, null], "900 K": [-0.31, -0.12, 0.1, null]}, "conductivity_mass_in_electron_masses": {"300 K": [0.54, 0.54, 0.56, null], "600 K": [0.55, 0.55, 0.56, null], "900 K": [0.56, 0.56, 0.58, null]}, "seebeck_mass_in_electron_masses": {"300 K": [0.53, 0.53, 0.54, null], "600 K": [0.54, 0.54, 0.54, null], "900 K": [0.54, 0.54, 0.54, null]}, "highest_power_factor_over_relaxation_time_1e10_W_per_m_K2_s": {"300 K": 3.1, "600 K": 8.4, "900 K": 15}, "doping_at_that_power_factor_per_cm3": {"300 K": 4e+19, "600 K": 9e+19, "900 K": 2e+20}, "seebeck_coefficient_at_that_power_factor_microvolt_per_K": {"300 K": -129, "600 K": -135, "900 K": -131}, "gap_of_these_bands_eV": 7.04}, "ground_state": {"method": "r²SCAN", "program": "dft", "energy_above_hull_meV_per_atom": 33, "magnetic_order": "none"}, "notes_on_the_results": {"notes": ["The bands are r²SCAN's, corrected by a fit to HSE06's own levels at 48 k-points. Near the edges the fit misses a point that is left out of it by about 10 meV, on average.", "The bands have a gap of 7.04 eV, against a gap of 5.89 eV in r²SCAN with spin–orbit coupling.", "Within 0.3 eV of their bottom, the conduction bands have minima at Γ (one valley). Near the valence band's top the fit misses one of HSE06's own levels by 46 meV.", "A null Seebeck coefficient at one doping is where the Fermi level would lie over 0.5 eV beyond the gap, which wasn't calculated."]}, "run_times": {"this_property": ["r²SCAN+SOC single point with band energies, 4 runs (32 atoms, 32 k-points): from 26 s (bands at 6 k-points) to 91 s (bands at 65 k-points) on 16 vCPUs (AMD EPYC), summing to 3.2 min.", "Gaussian-process model of a hybrid's correction to the bands, 4 runs: 1 to 2 s each on 4 vCPUs (AMD EPYC), summing to 6 s.", "HSE06+SOC single point with band energies, 6 runs (32 atoms, 16 k-points, light settings): from 85 s (bands at 6 k-points) to 2.5 min (bands at 9 k-points) on 32 vCPUs, summing to 13 min.", "BoltzTraP2, band interpolation and Boltzmann transport (32 atoms, 32 bands, 60 irreducible k-points): 9 s on 4 vCPUs (AMD EPYC).", "BoltzTraP2, band interpolation and search for valleys (32 atoms, 32 bands, 60 irreducible k-points): 3 s on 4 vCPUs (AMD EPYC).", "Together these used 7.7 vCPU-hours."]}}